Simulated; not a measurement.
{"formula": "ZrTaCu2Ge4", "space_group": "P4mm", "property": "orbital make-up of the electronic states", "method": {"name": "r²SCAN, with Löwdin's projections of the states", "program": "our DFT code", "known_error": "In our tests on 61 crystals, our DFT code and VASP agreed within 0.05 eV on a centre and 1 point on a share nine times in ten, but another choice of orbitals often changes a share by 10 to 60% of itself, and typically moves a centre by 0.1 eV, or by 0.3 for an early metal's d and 0.7 for a metal's p."}, "notes": ["Our DFT code projects the states on free atoms' orbitals, made orthogonal by Löwdin's method, and our own script averages over energy, so counts and shares are approximate.", "A shell's centre is the mean energy of the middle 80% of its filled states, over all its element's atoms, and its marks are the means around their 10% and 90% points. Its count includes its share of the bonds, so a formally empty shell has one too.", "Energies are from the Fermi level, and states are counted down to −12 eV, or −17 for Zr 4d, Ta 5d, Ge 4s and Ge 4p. A shell may have gaps between its marks, so its centre is a mean and needn't be a level. Weight in a distant band can pull a mark far out, and the centre too.", "Densities of states are of both spins, and are converged to about 5%, except beside narrow peaks and in dips. Those at the Fermi level are averaged over about 0.1 eV, so beside a steep edge they take in its tail.", "The rest of the states lies in shells that aren't named, such as most elements' outer s, or in no orbital, as between the atoms. Most metals' empty p shells aren't projected on, so their neighbours' counts and shares take in part of that weight.", "These states are calculated without spin–orbit coupling, which would split Ta 5d."], "structure": {"cell": {"a": 3.715, "c": 9.115}, "sites": [["Zr", "1a", 0, 0, 0], ["Ta", "1b", 0.5, 0.5, 0.4646], ["Cu", "2c", 0.5, 0, 0.7272], ["Ge", "1a", 0, 0, 0.5514], ["Ge", "1b", 0.5, 0.5, 0.9048], ["Ge", "2c", 0.5, 0, 0.2398]], "relaxed_in": "r²SCAN", "starting_structure": "a calculated one from the Open Quantum Materials Database"}, "values": {"filled_shells": {"Zr 4d": {"electrons_per_atom": 3.3, "centre_eV": -2.51, "lower_mark_eV": -7.3, "upper_mark_eV": -0.6}, "Ta 5d": {"electrons_per_atom": 4.2, "centre_eV": -2.88, "lower_mark_eV": -7.5, "upper_mark_eV": -0.8}, "Cu 3d": {"electrons_per_atom": 9.7, "centre_eV": -3.64, "lower_mark_eV": -4.9, "upper_mark_eV": -2.3}, "Ge 4s": {"electrons_per_atom": 1.4, "centre_eV": -9.23, "lower_mark_eV": -11.8, "upper_mark_eV": -4.1}, "Ge 4p": {"electrons_per_atom": 2.9, "centre_eV": -3.78, "lower_mark_eV": -8.0, "upper_mark_eV": -1.2}}, "states_at_the_fermi_level_per_eV_per_atom": 0.17, "mean_states_per_eV_per_atom_in_ranges_from_the_fermi_level": {"−1.5 to 0 eV": 0.39, "−0.3 to 0 eV": 0.17, "0 to 0.3 eV": 0.24, "0 to 1.5 eV": 0.31}, "shares_at_the_fermi_level_percent": {"Ge 4p": 34, "Zr 4d": 26, "Ta 5d": 24, "Cu 3d": 7, "Ge 4s": 3, "the rest": 6}, "states_at_the_fermi_level_per_eV_per_atom_of_its_element": {"Zr 4d": 0.36, "Ta 5d": 0.33, "Cu 3d": 0.051, "Ge 4s": 0.011, "Ge 4p": 0.12}}, "ground_state": {"method": "r²SCAN", "program": "our DFT code", "energy_above_hull_meV_per_atom": 2, "magnetic_order": "none"}, "notes_on_the_results": {"notes": ["Within 1.5 eV of the Fermi level the density of states, per eV and atom and averaged over about 0.1 eV, is highest (0.62) at the lower end of that range. Within 1.5 eV of the Fermi level it is lowest (0.15) at +0.55 eV."]}, "run_times": {"this_property": ["Our DFT code, r²SCAN single point with density of states (8 atoms, 400 k-points, 2,592-point k-mesh for the density of states): 29 s on 16 vCPUs (AMD EPYC)."]}}